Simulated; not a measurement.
{"material": "amorphous Ge₃₇Se₆₃", "family": "selector and phase-change alloys", "design": {"base": "Ge", "second": "Se", "second_percent": 63, "third": null, "third_percent": 0, "fourth": null, "fourth_percent": 0}, "nominal_atomic_percent": {"Ge": 37.0, "Se": 63.0}, "method": "One cell of this glass, which learned potentials quenched from the melt and DFT then relaxed. One cell's values scatter about the glass's. The melts were cooled under a load, which was chosen to bring six trial glasses near their measured densities. So fast a quench leaves more disorder than a real glass has, and the composition may really crystallise or unmix. VASP then calculated the cells in r²SCAN+rVV10 at one k-point, without spin. A cell counts as relaxed if no force is over 0.15 eV/Å. A learned potential proposes how the ions follow a strain or a field, and directions in which it slides are pinned. That can leave one cell's modulus a fifth too high. The moduli are Voigt's averages, an upper bound. Neighbours are counted within 0.4 Å of the sum of their covalent radii but not across four-membered rings, and their means are over the atoms. The mean bond length averages each kind of bond's median. The formation energy is from the elements' crystals and molecules, whose runs had their own cutoff and k-meshes, with no correction. The electrons' responses are plain r²SCAN's. The spectrum is of independent electrons on a finer mesh, with the empty bands raised by HSE06's shift. Tauc's line is fitted where α is 100,000 to 400,000 per cm. The index is at 1550 nm, from that spectrum alone. The index leaves out the defects' absorption, below the Tauc gap or under 0.25 eV in r²SCAN. A nearly gapless cell's index can be a fifth from the others'.", "check_against_measurements": {"summary": "Against measurements on chalcogenide films and glasses, this method's mean error, and its root-mean-square error in a change, were: density 3% low and 4% (32 cases, and 1 with no value); Young's modulus 14% low and 20% (32 cases); index 7% high and 11% (18 cases); dielectric constant κ 4% high and 24% (8 cases, and 2 with no value); Tauc gap 22% low and 29% (27 cases). Over amorphous materials of all sorts, they were 1% high and 2% for 50 bond lengths, and 1% high and 13% for 53 coordination numbers. Between like materials the Tauc gap did no better than predicting no change. There were too few cases to judge dielectric constant κ. No formation energy or thermal conductivity was compared.", "properties": {"density": {"bar": "met", "least_change_taken_as_resolved": "10%"}, "Young's modulus": {"bar": "missed, with an error in a change of 20%, against a bar of 13% and 44% for predicting no change", "least_change_taken_as_resolved": "22%"}, "refractive index": {"bar": "missed, with an error in a change of 11%, against a bar of 3.5% and 22% for predicting no change", "least_change_taken_as_resolved": "13%"}, "mean bond length": {"bar": "missed, with an error in a change of 2.7% among films, against a bar of 2% and 22% for predicting no change", "least_change_taken_as_resolved": "4%"}, "mean coordination number": {"bar": "missed, with an error in a change of 13% (15% among films), against a bar of 10% and 69% for predicting no change", "least_change_taken_as_resolved": "17%"}}, "failed": {"Tauc gap, between like materials": "an error in a change of 29%, against a bar of 9% and 24% for predicting no change"}}, "atoms_in_the_cell": {"Ge": 37, "Se": 63}, "density_g_per_cm3": 4.405, "youngs_modulus_gpa": 18.653, "mean_coordination": 2.72, "mean_bond_length_angstrom": 2.395, "formation_energy_ev_per_atom": -0.191, "static_dielectric_constant": 10.919, "refractive_index": 2.682, "tauc_gap_ev": 1.475, "bulk_modulus_gpa": 15.579, "shear_modulus_gpa": 7.172, "electronic_dielectric_constant": 6.903, "hse06_gap_between_levels_at_gamma_ev": 1.424, "failures": [], "structure_from_the_learned_potential": {"cubic_cell_side_angstrom": 14.227, "positions_angstrom": {"Ge": [[5.025, 6.521, 10.393], [2.197, 8.683, 8.543], [13.917, 13.335, 12.663], [6.984, 4.645, 2.137], [9.493, 10.79, 5.86], [1.652, 0.146, 6.56], [6.041, 11.72, 2.016], [7.592, 7.586, 7.058], [4.668, 5.029, 14.173], [12.264, 5.344, 9.717], [13.149, 6.988, 2.842], [5.788, 1.261, 7.132], [7.871, 13.188, 0.139], [1.459, 9.522, 5.381], [13.879, 7.119, 7.223], [9.672, 7.856, 10.053], [2.315, 11.615, 12.735], [12.114, 2.366, 3.312], [0.973, 11.697, 8.803], [0.709, 5.43, 11.482], [4.139, 13.417, 9.872], [11.825, 12.514, 6.693], [6.865, 9.476, 4.678], [11.337, 8.063, 0.089], [1.667, 2.796, 0.908], [12.649, 2.147, 11.08], [7.748, 6.657, 13.182], [7.211, 4.161, 5.691], [2.421, 5.5, 3.112], [13.341, 9.939, 2.153], [12.69, 1.617, 6.207], [4.539, 2.581, 3.958], [5.144, 2.825, 10.354], [7.27, 0.829, 11.611], [11.849, 1.721, 0.305], [8.463, 10.063, 12.248], [2.645, 10.661, 2.184]], "Se": [[2.107, 5.242, 0.539], [2.943, 7.9, 10.63], [11.04, 6.454, 2.062], [13.346, 3.339, 1.401], [5.975, 11.881, 13.867], [11.039, 6.902, 8.36], [0.044, 11.012, 12.319], [0.078, 8.074, 1.026], [7.87, 5.334, 7.64], [7.537, 2.806, 10.376], [13.283, 0.497, 4.167], [12.521, 6.006, 11.908], [7.849, 8.989, 8.92], [10.219, 1.777, 2.032], [8.003, 12.996, 2.478], [14.107, 9.029, 8.859], [1.964, 13.92, 13.201], [11.397, 3.167, 9.294], [10.948, 12.058, 4.511], [4.008, 12.488, 2.933], [0.528, 2.875, 11.751], [4.896, 4.48, 5.314], [6.013, 2.43, 2.129], [5.359, 6.272, 2.049], [2.948, 8.76, 3.529], [3.212, 9.956, 14.21], [2.223, 2.843, 3.494], [13.053, 8.892, 4.326], [4.792, 0.755, 11.692], [9.091, 8.44, 5.167], [14.197, 12.288, 6.514], [0.078, 5.32, 3.973], [8.261, 4.641, 0.116], [11.262, 10.385, 1.212], [5.546, 8.003, 5.95], [4.364, 2.833, 8.16], [8.799, 5.952, 11.17], [11.513, 3.484, 5.304], [3.933, 11.304, 10.955], [5.433, 7.231, 12.844], [12.569, 13.7, 0.371], [3.755, 4.468, 11.225], [9.616, 12.407, 12.822], [0.399, 2.099, 7.389], [0.249, 5.251, 8.864], [11.12, 0.374, 7.498], [6.087, 13.479, 8.448], [10.862, 2.52, 12.596], [6.406, 9.415, 2.405], [10.554, 10.938, 7.954], [4.678, 0.531, 5.183], [10.718, 9.507, 11.302], [8.537, 4.958, 3.919], [2.082, 0.025, 9.13], [7.236, 11.568, 5.706], [3.033, 10.72, 7.612], [0.574, 11.792, 2.344], [2.153, 7.284, 6.594], [8.705, 8.52, 0.063], [7.765, 1.252, 13.852], [7.929, 2.007, 6.432], [8.356, 13.08, 10.847], [12.857, 14.021, 10.651]]}}, "structure_relaxed_by_dft": {"cubic_cell_side_angstrom": 14.241, "positions_angstrom": {"Ge": [[5.15, 6.501, 10.446], [2.217, 8.652, 8.565], [13.965, 13.418, 12.737], [7.061, 4.605, 2.351], [9.494, 10.957, 5.383], [1.8, 0.029, 6.917], [5.937, 11.709, 1.964], [8.041, 7.327, 6.94], [4.758, 4.958, 0.026], [12.286, 5.399, 9.822], [13.1, 7.105, 2.814], [5.646, 1.056, 7.083], [7.897, 13.179, 0.157], [1.365, 9.509, 5.437], [13.88, 7.101, 7.229], [9.55, 7.807, 10.086], [2.341, 11.63, 12.76], [12.231, 2.434, 3.36], [0.771, 11.584, 8.807], [0.816, 5.445, 11.497], [4.142, 13.359, 9.953], [11.804, 12.605, 6.571], [6.935, 9.404, 4.513], [11.254, 8.104, 0.031], [1.699, 2.906, 0.841], [12.703, 2.202, 11.13], [7.792, 6.636, 13.341], [7.113, 4.057, 5.961], [2.482, 5.627, 3.092], [13.259, 10.068, 2.068], [12.893, 1.653, 6.257], [4.501, 2.603, 3.98], [5.222, 2.729, 10.311], [7.398, 0.774, 11.625], [11.901, 1.846, 0.33], [8.43, 10.033, 12.227], [2.557, 10.711, 2.169]], "Se": [[2.197, 5.385, 0.498], [2.982, 7.851, 10.625], [11.02, 6.46, 2.04], [13.403, 3.475, 1.429], [5.944, 11.993, 13.822], [10.953, 6.789, 8.414], [0.04, 11.078, 12.372], [0.008, 8.187, 0.986], [7.34, 5.13, 8.004], [7.612, 2.637, 10.199], [13.45, 0.583, 4.178], [12.671, 6.094, 11.998], [7.707, 8.752, 9.013], [10.306, 1.862, 2.096], [7.967, 12.878, 2.495], [14.118, 8.983, 8.942], [2.008, 13.925, 13.307], [11.45, 3.208, 9.358], [10.986, 12.48, 4.338], [3.91, 12.56, 2.86], [0.599, 2.879, 11.76], [4.831, 4.45, 5.371], [6.095, 2.388, 2.254], [5.435, 6.231, 2.135], [2.811, 8.82, 3.545], [3.212, 9.969, 14.237], [2.212, 2.974, 3.409], [12.894, 9.065, 4.241], [4.922, 0.703, 11.74], [9.273, 8.904, 4.258], [14.187, 12.334, 6.466], [0.099, 5.484, 3.939], [8.355, 4.65, 0.324], [11.204, 10.49, 1.065], [5.807, 7.953, 5.934], [4.262, 2.617, 8.191], [8.895, 5.882, 11.383], [11.707, 3.541, 5.368], [3.974, 11.245, 11.005], [5.451, 7.155, 12.972], [12.62, 13.84, 0.427], [3.896, 4.377, 11.258], [9.643, 12.298, 12.87], [0.607, 2.142, 7.4], [0.241, 5.271, 8.882], [11.293, 0.442, 7.557], [5.934, 13.277, 8.37], [10.925, 2.655, 12.639], [6.037, 9.406, 2.306], [10.452, 10.941, 7.583], [4.371, 0.516, 5.148], [10.683, 9.463, 11.296], [8.515, 4.92, 4.221], [2.016, 14.171, 9.479], [7.195, 11.622, 5.431], [2.906, 10.755, 7.647], [0.51, 11.898, 2.26], [2.15, 7.265, 6.594], [8.66, 8.564, 0.167], [7.889, 1.236, 13.868], [7.743, 1.761, 6.262], [8.463, 13.018, 10.879], [12.893, 14.084, 10.721]]}}, "run_times": ["melt and quench on a learned NEP in LAMMPS, and an anneal on PET-MAD-S 1.6, 6 runs (100 atoms): 695 to 2,226 s each on 4 vCPUs (AMD EPYC, Intel Xeon).", "r²SCAN+rVV10 relaxation in VASP, 6 runs (100 atoms): 314 to 1,450 s each on 16 vCPUs (AMD EPYC, Intel Xeon).", "r²SCAN response to a field in VASP, 4 runs (100 atoms): 1,008 to 1,135 s each on 16 vCPUs (Intel Xeon).", "r²SCAN+rVV10 force constants in VASP, 4 runs (100 atoms): 441 to 494 s each on 16 vCPUs (AMD EPYC, Intel Xeon).", "r²SCAN+rVV10 elastic constants in VASP, 6 runs (100 atoms): 695 to 1,020 s each on 16 vCPUs (AMD EPYC, Intel Xeon).", "HSE06 levels in VASP, 4 runs (100 atoms): 159 to 249 s each on 16 vCPUs (AMD EPYC, Intel Xeon).", "r²SCAN optical spectrum in VASP, 4 runs (100 atoms): 367 to 663 s each on 16 vCPUs (AMD EPYC, Intel Xeon)."]}